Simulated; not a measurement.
{"formula": "Cu5Zn4", "space_group": "I4/mmm", "property": "orbital make-up of the electronic states", "method": {"name": "r²SCAN, with Löwdin's projections of the states", "program": "our DFT code", "known_error": "In our tests on 61 crystals, our DFT code and VASP agreed within 0.05 eV on a centre and 1 point on a share nine times in ten, but another choice of orbitals often changes a share by 10 to 60% of itself, and typically moves a centre by 0.1 eV, or by 0.3 for an early metal's d and 0.7 for a metal's p."}, "notes": ["Our DFT code projects the states on free atoms' orbitals, made orthogonal by Löwdin's method, and our own script averages over energy, so counts and shares are approximate.", "A shell's centre is the mean energy of the middle 80% of its filled states, over all its element's atoms, and its marks are the means around their 10% and 90% points. Its count includes its share of the bonds, so a formally empty shell has one too.", "In our tests against measurement (in arXiv:1505.05245 and arXiv:2007.11150), r²SCAN put the d states of Zn and Cd 1.6 to 3.2 eV too high.", "Energies are from the Fermi level, and states are counted down to −12 eV, or −17 for Zn 3d. A shell may have gaps between its marks, so its centre is a mean and needn't be a level. Weight in a distant band can pull a mark far out, and the centre too.", "Densities of states are of both spins, and are converged to about 5%, except beside narrow peaks and in dips. Those at the Fermi level are averaged over about 0.1 eV, so beside a steep edge they take in its tail."], "caution": "Some of these results are doubtful; see the notes after them.", "structure": {"cell": {"a": 7.834, "c": 3.619}, "sites": [["Cu", "2a", 0, 0, 0], ["Cu", "8i", 0.3355, 0, 0], ["Zn", "8h", 0.3334, 0.3334, 0]], "relaxed_in": "r²SCAN", "starting_structure": "a calculated one from the Alexandria database"}, "values": {"filled_shells": {"Cu 3d": {"electrons_per_atom": 9.8, "centre_eV": -3.3, "lower_mark_eV": -4.5, "upper_mark_eV": -2.3}, "Zn 3d": {"electrons_per_atom": 10.0, "centre_eV": -7.86, "lower_mark_eV": -8.3, "upper_mark_eV": -7.2}}, "states_at_the_fermi_level_per_eV_per_atom": 0.26, "mean_states_per_eV_per_atom_in_ranges_from_the_fermi_level": {"−1.5 to 0 eV": 0.3, "−0.3 to 0 eV": 0.27, "0 to 0.3 eV": 0.26, "0 to 1.5 eV": 0.22}, "shares_at_the_fermi_level_percent": {"Cu 3d": 16, "Zn 3d": 1, "the rest": 82}, "states_at_the_fermi_level_per_eV_per_atom_of_its_element": {"Cu 3d": 0.078, "Zn 3d": 0.007}}, "ground_state": {"method": "r²SCAN", "program": "our DFT code", "energy_above_hull_meV_per_atom": 19, "magnetic_order": "none"}, "notes_on_the_results": {"notes": ["Within 1.5 eV of the Fermi level the density of states, per eV and atom and averaged over about 0.1 eV, is highest (0.34) at −1.10 eV. Within 1.5 eV of the Fermi level it is lowest (0.17) at the upper end of that range.", "The rest of the states lies in shells that aren't named, such as most elements' outer s, or in no orbital, as between the atoms. At the Fermi level it is so large that the named shells are a poor description. Most metals' empty p shells aren't projected on, so their neighbours' counts and shares take in part of that weight."]}, "run_times": {"this_property": ["Our DFT code, r²SCAN single point with density of states (9 atoms, 11×11×11 k-mesh, 20×20×20 k-mesh for the density of states): 23 s on 16 vCPUs (AMD EPYC)."]}}